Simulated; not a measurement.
{"formula": "RbI", "space_group": "Fm-3m", "property": "sound speeds, the Debye temperature, and rough estimates of the thermal conductivity", "method": {"name": "Christoffel's equation for sound, starting from the crystal as relaxed in vdW-DF2", "program": "VASP 6.6.1", "run_in": "vdW-DF2", "by_quantity": ["Debye temperature, longitudinal speed of sound, transverse speed of sound: vdW-DF2, from the elastic constants"], "in_general": "The elastic constants, from strained cells in the ground state's own method, give the speeds and the Debye temperature. Cahill's model gives the conductivity of a glass, and Slack's formula a rough one for the crystal, with no scattering calculated and the anharmonicity guessed from Poisson's ratio. In our test on 51 measured crystals, with r²SCAN's elastic constants, Slack's was typically off by a factor of 2.6, either way. The ground state's own program gives the stresses. Our own scripts fit the elastic constants to them, and apply the published formulas."}, "values": {"longitudinal_sound_speed_of_a_polycrystal_in_km/s": 2.37, "shear_sound_speed_of_a_polycrystal_in_km/s": 1.29, "Debye_mean_of_the_sound_speeds_in_km/s": 1.34, "highest_sound_speed_in_any_direction_in_km/s": 2.96, "lowest_sound_speed_in_any_direction_in_km/s": 0.91, "acoustic_impedance_of_a_polycrystal_in_MRayl": 8.0, "Debye_temperature_from_the_elastic_constants_in_K": 107, "least_lattice_thermal_conductivity_at_300_K_by_Cahill's_model_in_W/(m_K)": 0.2, "lattice_thermal_conductivity_at_300_K_by_Slack's_formula_in_W/(m_K)": 1.1}, "structure": {"cell": {"a": 7.475}, "sites": [["Rb", "4a", 0, 0, 0], ["I", "4b", 0.5, 0.5, 0.5]], "relaxed_in": "vdW-DF2", "starting_structure": "a measured one from the Crystallography Open Database"}, "notes_on_the_results": {"notes": ["Sound, from the elastic constants by VASP's vdW-DF2: in a polycrystal 2.37 km/s lengthwise and 1.29 in shear, from a bulk modulus of 11.6 GPa, a shear modulus of 5.6 GPa and a density of 3.38 g/cm³. Its acoustic impedance is 8.0 MRayl.", "The three waves' speeds in km/s are 2.96, 0.91 and 0.91 along a. Over all directions they range from 0.91 to 2.96.", "Debye temperature: 107 K, from a mean speed of 1.34 km/s, which is over the single crystal's directions and weights the slowest waves most.", "Cahill's model gives 0.20 W/(m K) at 300 K for the conductivity that its lattice would have as a glass, which is roughly the least that it could have.", "Slack's formula gives 1.1 W/(m K) at 300 K, for 2 atoms in the primitive cell and a Grüneisen parameter of 1.73, which is only guessed from Poisson's ratio, 0.29. No scattering of phonons was calculated."]}, "run_times": {"this_calculation": ["The learned potential PET-OMat, finite-difference Hessian to precondition DFT's relaxation, 2 runs (2 atoms): 1 s each on 4 vCPUs (AMD EPYC).", "VASP, vdW-DF2 relaxation in a fixed cell for the elastic constants, 2 runs (2 atoms, 6×6×6 k-mesh, 1 step): 24 to 43 s each on 16 vCPUs (AMD EPYC).", "Together these used 18 vCPU-minutes."]}}